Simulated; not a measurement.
{"formula": "CuIrSiS4", "space_group": "Imma", "property": "spin–orbit splittings at the band edges", "method": {"name": "r²SCAN with spin–orbit coupling", "program": "dft", "known_error": "In our tests on 11 semiconductors with no atom heavier than tellurium, r²SCAN's split-off energies were typically 5% under the measured ones (in Carrier and Wei, arXiv:cond-mat/0403409), while its gaps are usually too narrow, and its spin splittings have had only one test against measurement (Sakano et al., arXiv:1205.3005)."}, "notes": ["The bands, and so the gap, were made self-consistent with spin–orbit coupling, with no atom moved.", "The crystal has an inversion, which with time reversal keeps every level twofold, so no band's spins are split.", "Coordinates of k are in the reciprocal axes of the conventional cell.", "The remaining notes are on the crystal's structure and ground state.", "r²SCAN puts Cu's and Ag's filled d levels too high, so such a compound's gap is typically 0.6 to 1.1 eV too narrow, and can close."], "structure": {"cell": {"a": 6.84, "b": 7.052, "c": 9.648}, "sites": [["Cu", "4e", 0, 0.25, 0.6207], ["Si", "4c", 0.25, 0.25, 0.25], ["Ir", "4a", 0, 0, 0], ["S", "8h", 0, -0.02, 0.7559], ["S", "8i", 0.2284, 0.25, 0.0139]], "relaxed_in": "r²SCAN", "starting_structure": "a guess, made by putting other elements into a known structure and scaling its cell"}, "values": {"r²SCAN_gap_without_the_coupling_eV": 1.4, "r²SCAN_gap_with_the_coupling_eV": 1.4, "valence_top_at": "near k = (0.37, 0.4, 0)", "conduction_bottom_at": "Γ", "valence_spin_splitting_meV": 0, "valence_spin_splitting_coefficient_α_eV_Å": 0, "conduction_spin_splitting_meV": 0, "conduction_spin_splitting_coefficient_α_eV_Å": 0}, "ground_state": {"method": "r²SCAN", "program": "dft", "energy_above_hull_meV_per_atom": 0, "magnetic_order": "none"}, "notes_on_the_results": {"notes": ["Without the coupling, neither edge is a threefold level that lies clear of the other bands, so no split-off energy is given."]}, "run_times": {"this_property": ["r²SCAN+SOC single point with band energies (14 atoms, 48 k-points, with a search for the band edges over many further k-points): 14 s on 16 vCPUs (AMD EPYC)."]}}